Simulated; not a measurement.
{"formula": "Ca6Ge2NS", "space_group": "P2_1/c", "property": "Bader charges", "method": {"name": "r²SCAN+rVV10, with Bader's analysis of the density", "program": "our DFT code", "known_error": "In our tests on over 100 crystals, our DFT code's and VASP's mean charges of an element differed by 0.01 e in the median, and by about 0.3 e at most, in perchlorates, where our DFT code's match a calculation with all the electrons."}, "notes": ["A Bader charge is not an oxidation state: in a salt it's usually smaller, and in an alloy it also counts how the atoms share the space.", "Our own script averages the atoms' charges, and gives any maximum of the density on a bond between two like atoms of a non-metal or metalloid to those atoms.", "Electrons between the atoms, as in an electride, count as an atom's unless the density has a maximum there."], "caution": "The crystal's structure or ground state is in some doubt; see the notes after the results.", "values": {"mean_charges_e": {"Ca": 1.37, "Ge": -2.27, "N": -2.08, "S": -1.61}, "mean_basin_volumes_Å3": {"Ca": 15.2, "Ge": 51.8, "N": 20.6, "S": 31.4}}, "structure": {"cell": {"a": 6.916, "b": 7.136, "c": 12.158, "beta": 124.66}, "sites": [["Ca", "4e", 0.1408, 0.2161, 0.4598], ["Ca", "4e", 0.2449, 0.6838, 0.4596], ["Ca", "4e", 0.3113, 0.0226, 0.2335], ["Ge", "4e", 0.2364, 0.0518, 0.7493], ["N", "2a", 0, 0, 0], ["S", "2d", 0.5, 0, 0.5]], "relaxed_in": "r²SCAN+rVV10", "starting_structure": "a calculated one from the Alexandria database"}, "ground_state": {"method": "r²SCAN+rVV10", "program": "our DFT code", "energy_above_hull_meV_per_atom": 55, "magnetic_order": "ferromagnetic", "kind_of_order_is_decided_in_this_method": false}, "notes_on_the_results": {"notes": ["The remaining notes are on the crystal's structure and ground state.", "The magnetic order is undecided, since the lowest states are too close to rank with confidence. DFT often gives a metal weak moments that the real one lacks, so this one's may not be real."]}, "run_times": {"this_property": ["Our DFT code, r²SCAN+rVV10 single point with Bader charges (20 atoms, 200 k-points, spin-polarised): 2.0 min on 16 vCPUs (Intel Xeon)."]}}